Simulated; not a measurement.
{"formula": "Zr2ON2", "space_group": "P1", "property": "vacancy", "of": {"defect": "N vacancy", "site": ["N", "1a", 0.7394, 0.7598, 0.7379], "charge": 0}, "method": {"name": "r²SCAN supercell, relaxed in a fixed cell", "program": "dft", "known_error": "In 25 pure metals the vacancy's energy was 0.3 eV from the measured one on average and up to 1.1 eV off, and five vacancies other than O's in compounds with a gap were 0.2 to 1.1 eV too low; no alloy or metallic compound was checked, and of magnetic compounds only two oxides, whose O vacancies were 0.3 and 0.9 eV too high."}, "notes": ["It is in a supercell of 80 atoms that repeats every 10.1 Å.", "In the compound the chemical potential of N is at most its element's, and wherever it is lower, the vacancy costs less by as much.", "This functional tends to spread electrons that may really be localised, with a distortion and a deep level, and no starting structure was made to localise a single one.", "Only the neutral defect was calculated, though in a crystal with a gap a charged one may cost less.", "An element's sites are numbered in the order in which the structure lists them.", "The remaining notes are on the crystal's structure and ground state.", "The gap in r²SCAN is typically 20 to 30% too narrow, by our tests."], "values": {"formation_energy_with_its_atom_put_in_its_element_eV": 3.68, "the_same_with_no_atom_moved_eV": 4.21, "element_as": "N₂ molecules", "change_of_net_moment_muB": null}, "structure": {"cell": {"a": 8.772, "b": 8.777, "c": 8.796, "alpha": 109.43, "beta": 109.42, "gamma": 109.43}, "sites": [["Zr", "1a", 0, 0, 0], ["Zr", "1a", 0.0034, 0.5009, 0.4927], ["Zr", "1a", 0.0417, 0.7843, 0.3204], ["Zr", "1a", 0.2204, 0.7494, 0.0427], ["Zr", "1a", 0.2468, 0.0384, 0.7793], ["Zr", "1a", 0.255, 0.5306, 0.274], ["Zr", "1a", 0.2833, 0.3145, 0.5337], ["Zr", "1a", 0.4686, 0.2919, 0.2493], ["Zr", "1a", 0.5011, 0.0689, 0.5691], ["Zr", "1a", 0.5083, 0.5642, 0.0707], ["Zr", "1a", 0.5472, 0.7828, 0.8189], ["Zr", "1a", 0.7258, 0.2554, 0.0321], ["Zr", "1a", 0.7561, 0.5425, 0.7958], ["Zr", "1a", 0.7682, 0.0334, 0.2855], ["Zr", "1a", 0.7939, 0.8163, 0.5347], ["Zr", "1a", 0.9738, 0.2852, 0.7532], ["O", "1a", 0.2691, 0.9977, 0.0209], ["O", "1a", 0.2881, 0.5862, 0.5601], ["O", "1a", 0.4779, 0.9811, 0.7651], ["O", "1a", 0.4828, 0.814, 0.0487], ["O", "1a", 0.5336, 0.2929, 0.51], ["O", "1a", 0.7093, 0.0237, 0.5082], ["O", "1a", 0.7205, 0.2746, 0.3046], ["O", "1a", 0.9924, 0.5461, 0.7497], ["N", "1a", 0.0186, 0.7618, 0.5628], ["N", "1a", 0.0258, 0.2645, 0.5219], ["N", "1a", 0.0286, 0.0806, 0.7959], ["N", "1a", 0.2144, 0.2612, 0.255], ["N", "1a", 0.222, 0.4937, 0.0114], ["N", "1a", 0.2513, 0.0718, 0.5507], ["N", "1a", 0.3071, 0.8094, 0.3191], ["N", "1a", 0.4964, 0.303, 0.0142], ["N", "1a", 0.5145, 0.5245, 0.8152], ["N", "1a", 0.528, 0.5654, 0.3303], ["N", "1a", 0.7394, 0.7598, 0.7379], ["N", "1a", 0.7636, 0.3014, 0.8239], ["N", "1a", 0.7889, 0.7995, 0.2727], ["N", "1a", 0.7944, 0.0447, 0.0563], ["N", "1a", 0.9824, 0.4986, 0.2432], ["N", "1a", 0.984, 0.7709, 0.0531]], "relaxed_in": "r²SCAN", "starting_structure": "a calculated one from the Materials Project"}, "ground_state": {"method": "r²SCAN", "program": "dft", "energy_above_hull_meV_per_atom": 0, "magnetic_order": "none"}, "notes_on_the_results": {"notes": ["Of the sites that DFT relaxed, the cheapest is N11.", "Relaxing moves the nearest atoms: 4 Zr by 0.09 Å outwards on average.", "It has no moment in this cell, where both spins share an odd number of electrons equally, though a lone vacancy would have at least one unpaired. A state with 0.8 μB lies 0.06 eV lower in this cell. It was set aside, since it lies higher once each has its estimated correction for band filling. That estimate is rough for such a vacancy, so its moment is unsure. The crystal's gap in r²SCAN is 2.09 eV, and the vacancy leaves 2.0 electrons in it, about 1.4 eV above the valence band, and 1.0 electrons in the conduction band or near it. Electrons or holes crowd the band of so small a cell, and an estimate of that, 0.26 eV, has been taken off the energy. Even so, the vacancy's energy can lie 0.5 eV from a lone one's.", "A learned potential (PET-OMat) gave DFT its first guesses, and found no other low minimum by pushing the atoms around this vacancy. Also relaxed: N10, at the same energy (its largest move is Zr's 0.12 Å and its highest filled level lies about 2.4 eV above the valence band); N7, 0.18 eV higher (its largest move is Zr's 0.15 Å and its highest filled level lies about 2.3 eV above the valence band); N1, 0.20 eV higher (its largest move is Zr's 0.13 Å and its highest filled level lies about 2.3 eV above the valence band); N4, 0.21 eV higher; N13, 0.25 eV higher; N16, 0.28 eV higher; N8, 0.29 eV higher; N12, 0.29 eV higher; N15, 0.31 eV higher; N3, 0.36 eV higher; N5, 0.41 eV higher; N9, 0.41 eV higher; and 3 more."]}, "run_times": {"this_property": ["The learned potential PET-OMat, relaxations of a supercell with a vacancy (79 atoms, 16 defect positions): 1.9 min on 16 vCPUs (AMD EPYC).", "r²SCAN relaxation in a fixed cell, 32 runs (8 k-points): from 26 s (79 atoms, 6 steps) to 2.3 min (79 atoms, spin-polarised, 8 steps) on 16 vCPUs (AMD EPYC), summing to 31 min.", "r²SCAN single point, 52 runs: from 11 s (40 atoms, 16 k-points) to 74 s (79 atoms, 8 k-points, spin-polarised) on 16 vCPUs (AMD EPYC), summing to 33 min.", "Together these used 18 vCPU-hours.", "Its runs, timed or not, include those on the perfect crystal, but not any shared ones behind its element's energy."]}}